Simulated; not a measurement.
{"title": "InCH₃(g) → InCH₃*, on Ge(001)-2×1", "sort": "adsorption of a growth species", "process": "epitaxy on Ge from the vapour, or its doping, pretreatment or contamination", "equation": "InCH₃(g) → InCH₃*", "surface": "Ge(001)-2×1: rows of dimers, eight to a cell. It is clean. In the equation, * marks a group on the surface.", "molecules": ["monomethylindium"], "series": [{"series": "adsorption of a growth species, as the reaction changes (crystal: Ge; face: (001)-2×1; cover: none)", "what_changes": "the reaction", "here": "InCH₃(g) → InCH₃*"}, {"series": "adsorption of a growth species, as the crystal changes (reaction: InCH₃(g) → InCH₃*; face: (001)-2×1; cover: none)", "what_changes": "the crystal", "here": "Ge"}], "method": {"slab": "The slab has 7 atomic layers, and was built at the bulk's r²SCAN+rVV10 lattice constants. Its lowest two layers are held, as is the underside's ending of H. The top's reconstruction and cover were chosen, and weren't tested against others. For this record DFT relaxed all but the 64 held atoms of the slab's 144 (Ge₁₁₂H₃₂), in a periodic cell of 16.00 by 16.00 Å at 90° (2.56 nm²) that is 25 Å high.", "dft": "Plane-wave PAW DFT in our DFT code, with a cutoff of 510 eV (around which the plane waves fade out), the single k-point (0.25, 0.25), Gaussian smearing of 0.02 eV and a dipole correction. Each gas is one molecule in a box, at the same cutoff. Structures were converged on r²SCAN+rVV10's own forces, to 0.03 eV/Å unless a doubt says otherwise, by our optimiser, in which a learned potential only chooses the next point. Each energy is then a single point with a search for lower electronic states, magnetic ones included. The values in HSE06-D3(BJ), rev-vdW-DF2 and RPBE are such single points on r²SCAN+rVV10's structures, and not those methods' own minima or saddles. RPBE has no dispersion term, so can put a state that dispersion binds, as it does a large adsorbed molecule, far too high. The values on a finer k-mesh are single points on the same structures. VASP 6.6.1 repeated r²SCAN+rVV10's single points, with its own PAW datasets and a cutoff of 600 eV.", "search": "Where a state's sites or forms were searched, that was done with the potential PET-MAD (PET-MAD-S 1.6, learned from r²SCAN without spin), with D3(BJ) added. DFT relaxed the lowest few, and its lowest is given, passing over any that were seen to have split or swapped atoms. A lower form may exist."}, "known_errors": ["This sort of step hasn't been checked against measurements. Where 17 of our saddles' energies from the gas were set against experiments, mostly for small molecules on silicon and metals, r²SCAN+rVV10 was off by 0.38 eV on average (70% of their mean size), and too low in 16. On the same structures the error was 0.30 eV (55%) in rev-vdW-DF2, 0.28 eV (51%) in RPBE.", "On our structures, mostly of non-metals, VASP's single points repeated 133 of r²SCAN+rVV10's barriers to 0.008 eV on average (1% of their mean size), and 159 reaction energies to 0.012 eV (1%). A finer k-mesh moved such values by under 0.01 eV on average (under 1%), and by 0.17 eV at most.", "Energies are electronic ones, extrapolated to no smearing, with no zero-point, thermal or entropy terms and no spin–orbit coupling. They hold for this slab and coverage, and the slab's size wasn't varied for this case."], "values": [{"quantity": "adsorption energy", "definition": "The energy with the molecule in the lowest place that was found, less that of the surface and the molecule apart, so it's negative where it binds. No path from the gas was calculated.", "eV": {"r²SCAN+rVV10": -2.1, "HSE06-D3(BJ)": -2.06, "rev-vdW-DF2": -1.68, "RPBE": -1.11, "r²SCAN+rVV10 on a finer k-mesh": -2.09, "r²SCAN+rVV10 in VASP": -2.11}, "agreement": "The slab's 3 methods with dispersion agree on the sign, and span 0.42 eV, or 20% of r²SCAN+rVV10's value. RPBE, without dispersion, has the same sign as r²SCAN+rVV10."}], "states": {"about": "All of these are r²SCAN+rVV10's, unless a key names another method. An atom's number is its place in the cell, and a bonded neighbour is any atom within about 1.3 times the sum of the covalent radii, which at a saddle can be a mere contact. Bader's charges are left out where their basins were doubtful, and on a slab with covalent bonds between like atoms, where their signs can mislead. Löwdin's are on another scale, and are too positive by the electrons that their orbitals miss, as their mean shows. A slab's gap and edges are those of the whole thin slab at its k-points, surface states and underside included, so they aren't the material's own. Those points omit Γ, so they can overstate even the slab's gap, and serve only to compare states. Where a molecule has no bound empty level, its LUMO is a state of its box. The dipole is the whole cell's, and is positive where its positive end is on top.", "each": [{"state": "the surface", "formula": "Ge₁₁₂H₃₂", "forms_relaxed_by_dft": 2, "loewdin_charges_e": {"mean of all atoms": 0.03}, "gap_eV": {"r²SCAN+rVV10": 0.72, "HSE06-D3(BJ)": 1.07}, "band_edges_from_the_vacuum_eV": {"r²SCAN+rVV10": {"highest_filled": -5.14, "lowest_empty": -4.41}, "HSE06-D3(BJ)": {"highest_filled": -5.23, "lowest_empty": -4.15}}, "dipole_e_Å": -0.1}, {"state": "InCH₃ in the gas", "formula": "InCH₃", "bonded_neighbours_Å": {"In1": "C2 2.23", "C2": "H4 1.09, H5 1.09, H3 1.09, In1 2.23"}, "loewdin_charges_e": {"In1": 0.42, "C2": -0.84, "mean of all atoms": 0.03}, "homo_lumo_gap_eV": {"r²SCAN+rVV10": 2.76, "HSE06-D3(BJ)": 3.22}}, {"state": "InCH₃ on the surface", "formula": "InGe₁₁₂CH₃₅", "forms_relaxed_by_dft": 8, "bonded_neighbours_Å": {"In145": "C146 2.17, Ge11 2.63, Ge7 2.84, Ge23 3.11", "C146": "H149 1.09, H148 1.09, H147 1.09, In145 2.17"}, "loewdin_charges_e": {"In145": 0.55, "C146": -0.74, "mean of all atoms": 0.03}, "gap_eV": {"r²SCAN+rVV10": 0.73, "HSE06-D3(BJ)": 1.08}, "band_edges_from_the_vacuum_eV": {"r²SCAN+rVV10": {"highest_filled": -4.95, "lowest_empty": -4.22}, "HSE06-D3(BJ)": {"highest_filled": -5.04, "lowest_empty": -3.96}}, "dipole_e_Å": 0.17, "positions_Å": "Ge7 8.68 4.12 15.50; Ge11 8.83 7.92 15.30; Ge23 8.16 5.98 13.88; In145 7.54 6.29 16.92; C146 5.74 5.53 17.85; H147 5.32 4.79 17.17; H148 6.01 5.04 18.79; H149 5.03 6.33 18.02"}]}, "run_times": ["relaxations with the learned potential PET-MAD and D3(BJ) (149 atoms): 381 s on 8 vCPUs (Intel Xeon).", "r²SCAN+rVV10 relaxation in our DFT code, with the learned potential PET-MAD choosing the steps, 10 runs (144 to 149 atoms): 106 to 609 s each on 16 vCPUs (AMD EPYC, Intel Xeon).", "r²SCAN+rVV10 single point in our DFT code, with a search for lower electronic states, 10 runs (144 to 149 atoms): 188 to 575 s each on 16 vCPUs (AMD EPYC, Intel Xeon).", "rev-vdW-DF2 single point in our DFT code, with a search for lower electronic states, 2 runs (144 to 149 atoms): 129 to 213 s each on 16 vCPUs (AMD EPYC).", "RPBE single point in our DFT code, with a search for lower electronic states, 2 runs (144 to 149 atoms): 130 to 741 s each on 16 vCPUs (AMD EPYC, Intel Xeon).", "HSE06-D3(BJ) single point in our DFT code, with a search for lower electronic states (144 atoms): 38 s on one H200.", "r²SCAN+rVV10 single point in our DFT code, with a search for lower electronic states (144 atoms): 623 s on 60 vCPUs (Intel Xeon).", "r²SCAN+rVV10 relaxation of a molecule in our DFT code, with the learned potential PET-MAD choosing the steps (5 atoms): 15 s on 8 vCPUs (AMD EPYC).", "r²SCAN+rVV10 single point of a molecule in our DFT code, with a search for lower electronic states, 2 runs (5 atoms): 22 to 29 s each on 8 vCPUs (AMD EPYC).", "rev-vdW-DF2 single point of a molecule in our DFT code, with a search for lower electronic states (5 atoms): 11 s on 8 vCPUs (AMD EPYC).", "RPBE single point of a molecule in our DFT code, with a search for lower electronic states (5 atoms): 6 s on 8 vCPUs (AMD EPYC).", "HSE06-D3(BJ) single point of a molecule in our DFT code, with a search for lower electronic states (5 atoms): 13 s on 8 vCPUs (AMD EPYC).", "ωB97M-V single point of a molecule in our DFT code, with a search for lower electronic states (5 atoms): 35 s on 8 vCPUs (AMD EPYC).", "HSE06-D3(BJ) single point in our DFT code, with a search for lower electronic states (149 atoms): 40 s on one H100.", "a run of our DFT code that needed more memory (149 atoms): 1,181 s on 60 vCPUs (Intel Xeon).", "r²SCAN+rVV10 single point in our DFT code, with a search for lower electronic states (149 atoms): 3,306 s on 32 vCPUs (Intel Xeon)."]}